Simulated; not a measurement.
{"formula": "Ce3CmZr4O14", "space_group": "R-3m", "property": "electric field gradients and quadrupole couplings", "method": {"name": "r²SCAN+U (U = 1 eV on Ce)", "program": "dft", "known_error": "In our tests on 74 crystals, none a known magnet or with a U, 83 quadrupole couplings lay typically 10% from the measured ones, but small ones can be far off, and in four salts with nearly degenerate d orbitals Fe's Mössbauer splittings were mostly 1.6 to 3 times too large."}, "notes": ["The gradients are for atoms at rest. Vzz is the tensor's principal value of largest size. A coupling is the size of eQVzz/h, for the isotope's tabulated quadrupole moment Q (Stone, IAEA, INDC(NDS)-0833, 2021). A site's number counts its element's sites in the structure's order.", "Spin–orbit coupling is left out, which can move the gradients at and beside Ce and Cm. In our tests it moved some heavy elements' by next to nothing, and Bi's in Bi₂Se₃ by over half.", "The gradients are those of the magnetic state, whose order, uneven filling of the orbitals or slight distortion can give a site a gradient or an asymmetry that the structure's symmetry forbids. Where it makes a site's atoms differ, the largest is given. An NQR line leaves out the hyperfine field of that order, which would split it.", "The remaining notes are on the crystal's structure and ground state.", "Nearly all the compounds of Cm from which the hull is built are copies of like elements' compounds, so a missing competing phase is likelier than usual.", "In our tests on UO₂, CeO₂ and CeF₃, the gap in r²SCAN+U was about 1 to 3 eV too narrow (against the measured gaps in Chen and Kaltsoyannis, J. Phys. Chem. C 126, 11426, 2022; Lukens et al., Chemical Science, 2023; and Itoh et al., Journal of Luminescence, 2009).", "r²SCAN+U can choose the wrong magnetic order, or give one to a crystal that really has none."], "caution": "Some of these results are doubtful; see the notes after them.", "structure": {"cell": {"a": 7.594, "c": 18.58}, "sites": [["Ce", "9d", 0.5, 0, 0.5], ["Cm", "3a", 0, 0, 0], ["Zr", "3b", 0, 0, 0.5], ["Zr", "9e", 0.5, 0, 0], ["O", "6c", 0, 0, 0.1241], ["O", "18h", 0.1387, 0.8613, 0.4443], ["O", "18h", 0.1396, 0.8604, 0.6943]], "relaxed_in": "r²SCAN+U (U = 1 eV on Ce)", "starting_structure": "a guess, made by putting other elements into another crystal's structure, with its cell estimated from like compounds, by learned potentials and a fit to DFT's volumes"}, "values": {"sites": {"Ce": {"Vzz_1e21_V_per_m2": null}, "Cm": {"Vzz_1e21_V_per_m2": null}, "Zr1": {"Vzz_1e21_V_per_m2": 12.4, "asymmetry": 0.0, "isotope": "91Zr", "quadrupole_coupling_size_MHz": 52.7, "highest_NQR_line_MHz": 15.8}, "Zr2": {"Vzz_1e21_V_per_m2": 12.7, "asymmetry": 0.01, "isotope": "91Zr", "quadrupole_coupling_size_MHz": 54.0, "highest_NQR_line_MHz": 16.2}, "O1": {"Vzz_1e21_V_per_m2": 0.52, "asymmetry": 0.0, "Vzz_axis": "along c (towards a neighbouring Cm)", "isotope": "17O", "quadrupole_coupling_size_MHz": 0.322, "highest_NQR_line_MHz": 0.097}, "O2": {"Vzz_1e21_V_per_m2": 2.12, "asymmetry": 0.96, "Vzz_axis": "at 65° to its shortest bond (to Zr)", "isotope": "17O", "quadrupole_coupling_size_MHz": 1.31, "highest_NQR_line_MHz": 0.349}, "O3": {"Vzz_1e21_V_per_m2": -2.26, "asymmetry": 0.97, "Vzz_axis": "at right angles to c", "isotope": "17O", "quadrupole_coupling_size_MHz": 1.4, "highest_NQR_line_MHz": 0.372}}}, "ground_state": {"method": "r²SCAN+U", "program": "dft", "energy_above_hull_meV_per_atom": 0, "magnetic_order": "ferromagnetic", "kind_of_order_is_decided_in_this_method": false}, "notes_on_the_results": {"notes": ["In 10²¹ V/m², Vzz comes out as −15.4 (asymmetry 0.02) at Ce and −46.7 (asymmetry 0.00) at Cm. That isn't given as a value, since the f shell may be partly filled, and this calculation can't be relied on for which of its orbitals are filled.", "By Löwdin's projections, O1's p orbital along the axis of Vzz holds 1.64 electrons, and the two across it 1.64 each on average; O2's p orbital along the axis of Vzz holds 1.65 electrons, and the two across it 1.68 each on average; O3's p orbital along the axis of Vzz holds 1.68 electrons, and the two across it 1.66 each on average. These counts move charge from anions to cations, so they compare only between sites with like neighbours, and to about 0.03 electron. In our tests an imbalance of under 0.2 electron followed the gradient poorly.", "Where the asymmetry is near 1, Vzz's sign and axis say little.", "The remaining notes are on the crystal's structure and ground state.", "The magnetic order is undecided, since the lowest states are too close to rank with confidence.", "The gap depends on the order: in r²SCAN+U and on the same k-points, another state, with opposed spins and no net moment, has a gap that is 0.06 eV wider.", "The electrons with a U may settle in several states, and this is the lowest that a search found in this cell."]}, "run_times": {"this_property": ["r²SCAN+U single point with electric field gradients (22 atoms, 128 k-points, spin-polarised): 64 s on 16 vCPUs (Intel Xeon).", "r²SCAN+U single point (22 atoms, 128 k-points, spin-polarised): 85 s on 16 vCPUs (Intel Xeon).", "Together these used 40 vCPU-minutes."]}}